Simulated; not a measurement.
{"formula": "Na2CdSnS4", "space_group": "I-4", "property": "the gap in a hybrid whose exact exchange follows the crystal's screening at every distance", "method": {"name": "a range-separated dielectric-dependent hybrid, starting from the crystal as relaxed in r²SCAN+rVV10", "program": "dft", "run_in": "DD-RSH-CAM with spin–orbit coupling", "in_general": "DD-RSH-CAM (Chen et al., 2018, Phys. Rev. Materials 2, 073803) has full exact exchange at short range, and at long range a share 1/ε∞, by r²SCAN. Elements beyond Ni bring spin–orbit coupling, except beside some lanthanides. Zero-point motion is omitted. On 37 semiconductors without O or Cu, at measured cells, its mean error was 0.16 eV, and plain HSE06's 0.22. Many oxides' gaps are 0.5 to 1 eV too wide. The DFT code gives the permittivity, the screening and the levels. Our own scripts fit the range, and find the band edges, taking levels between the k-mesh's points from a like hybrid of shorter range."}, "values": {"band_gap_by_DD-RSH-CAM_in_eV": 3.92, "excess_of_the_least_direct_gap_over_the_band_gap_by_DD-RSH-CAM_in_eV": 0, "electronic_permittivity_by_r²SCAN": 4.24, "inverse_range_of_the_screening_in_Å⁻¹": 1.16}, "structure": {"cell": {"a": 6.538, "c": 9.685}, "sites": [["Na", "2a", 0, 0, 0], ["Na", "2c", 0, 0.5, 0.25], ["Cd", "2b", 0, 0, 0.5], ["Sn", "2d", 0, 0.5, 0.75], ["S", "8g", 0.2122, 0.2657, 0.6243]], "relaxed_in": "r²SCAN+rVV10", "starting_structure": "a calculated one from the Materials Project"}, "notes_on_the_results": {"notes": ["The DFT code calculated the crystal as relaxed in r²SCAN+rVV10, with no atom moved, and made its orbitals self-consistent in the dielectric-dependent hybrid DD-RSH-CAM. Here its share of exact exchange falls from 100% at short range to 23.6% at long range, and the rest is PBE's. The share is half way down when two electrons are 0.41 Å apart.", "The share at long range is the inverse of the electronic permittivity, which by perturbation theory in r²SCAN is 4.24, the mean of the principal values 4.23, 4.24 and 4.24.", "The inverse range, μ = 1.16 Å⁻¹, is fitted to the screening, as calculated at 900 wavevectors in the random-phase approximation on r²SCAN's bands.", "Band gap in DD-RSH-CAM, with spin–orbit coupling: 3.92 eV, direct, at Γ. Without the coupling the band gap is the same."]}, "run_times": {"this_calculation": ["r²SCAN DFPT permittivity and Born charges with their ground state (8 atoms, 4×4×4 k-mesh, further k-points of its own for the field's response): 19 s on 16 vCPUs (AMD EPYC).", "RPA@r²SCAN dielectric matrix at one q-point with its ground state (8 atoms, 4 k-points, 864 empty bands, 150 eV screening cutoff): 37 s on 16 vCPUs (Intel Xeon).", "DD-RSH-CAM single point (8 atoms, 48 k-points): 69 s on 16 vCPUs (Intel Xeon).", "DD-RSH-CAM's screened stand-in single point with band energies (8 atoms, 48 k-points, bands at 3 k-points): 71 s on 16 vCPUs (AMD EPYC).", "r²SCAN+SOC single point with band energies (8 atoms, 3×3×3 k-mesh, with a search for the band edges over many further k-points): 8 s on 16 vCPUs (AMD EPYC).", "DD-RSH-CAM+SOC single point (8 atoms, 48 k-points): 5.8 min on 16 vCPUs (AMD EPYC).", "Together these used 2.5 vCPU-hours."]}}